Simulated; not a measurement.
{"formula": "CsCu2Sc3Se6", "space_group": "C2/m", "property": "relaxed structure and formation energy", "method": {"name": "r²SCAN", "program": "dft", "known_error": "On compounds other than oxides and halides in our tests, it missed measured formation enthalpies by 0.06 eV per atom and volumes by 1.6% on average. Its competing phases and elements may have used any of our builds. Put on one zero, their energies agreed within 0.13 meV per atom in nine of ten, but about one magnetic run in fifty ended in another state."}, "notes": ["A learned potential took the relaxation's first steps, and DFT finished it. No distortion of lower symmetry was looked for, except any that an order of spins or orbitals brings, so the crystal may be unstable against one.", "The hull is built from a list of measured and predicted phases of these elements, in the same method. Most of those were relaxed by a learned potential and then loosely by DFT, which in a few left the potential's cell as it was.", "In our tests the cohesive energies of 22 transition metals missed by 0.4 eV per atom on average, and a compound carries its elements' errors in proportion.", "A label such as Sc1 counts that element's sites, in the structure's order.", "The formation energy is relative to bcc Cs, fcc Cu, hcp Sc (ferromagnetic in r²SCAN, unlike the real metal; the moments lower that metal by about 40 meV per Sc atom) and trigonal Se.", "Our list of phases has no other structure of this formula, so none was compared.", "r²SCAN puts Cu's and Ag's filled d levels too high, so such a compound's gap is typically 0.6 to 1.1 eV too narrow, and can close."], "values": {"formation_energy_eV_per_atom": -1.513, "energy_above_hull_meV_per_atom": 0, "cohesive_energy_eV_per_atom": 4.49, "band_gap_eV": 0.85, "gap_is_direct": false, "least_direct_gap_eV": 1.09, "density_g_per_cm3": 4.93, "volume_Å3_per_atom": 24.38, "magnetic_order": "none", "dimensions_of_bonding": 3, "is_polar": false, "nearest_neighbours_Å": {"Cu–Se": 2.4, "Sc–Se": 2.7, "Cs–Se": 3.72}, "neighbours": {"Cs": "10 Se (4 at 3.72, 2 at 3.97 and 4 at 4.05 Å) and 2 Cs at 3.90 Å", "Cu": "4 Se (1 at 2.40, 1 at 2.46 and 2 at 2.57 Å), 2 Cu at 2.54 Å and 1 Sc at 2.73 Å [CuSe₄ tetrahedron, angles 99 to 119°]", "Sc1": "6 Se at 2.71 Å [ScSe₆ octahedron]", "Sc2": "6 Se (4 at 2.70 and 2 at 2.77 Å) and 1 Cu at 2.73 Å [ScSe₆ octahedron]", "Se1": "4 Sc (3 at 2.70 and 1 at 2.71 Å) and 1 Cs at 3.97 Å", "Se2": "3 Cu (1 at 2.40 and 2 at 2.57 Å), 2 Sc at 2.77 Å and 2 Cs at 3.72 Å", "Se3": "1 Cu at 2.46 Å, 3 Sc (1 at 2.70 and 2 at 2.71 Å) and 2 Cs at 4.05 Å"}, "shortest_distances_of_other_pairs_Å": {"Sc–Sc": 3.82}, "lowest_mixture_of_other_formulas": [{"formula": "CsSc3Se5", "space_group": "Pnma", "share_of_atoms": 0.75, "formation_energy_eV_per_atom": -1.958, "structure_is_by_analogy": true}, {"formula": "Cu3Se2", "space_group": "P-42_1m", "share_of_atoms": 0.208, "formation_energy_eV_per_atom": -0.191, "structure_is_from": "the Materials Project"}, {"formula": "Cu", "share_of_atoms": 0.042}], "energy_above_that_mixture_meV_per_atom": -5}, "structure": {"cell": {"a": 16.641, "b": 3.901, "c": 9.803, "beta": 113.16}, "sites": [["Cs", "2a", 0, 0, 0], ["Cu", "4i", 0.2848, 0, 0.0858], ["Sc", "2c", 0, 0, 0.5], ["Sc", "4i", 0.2857, 0, 0.3649], ["Se", "4i", 0.1433, 0, 0.433], ["Se", "4i", 0.2929, 0, 0.8469], ["Se", "4i", 0.4279, 0, 0.2965]], "relaxed_in": "r²SCAN", "before_relaxation": {"source": "a calculated one, made by putting other elements into a structure from the Materials Project or the Crystallography Open Database and relaxing it with the learned potential PET-OMat", "space_group": "C2/m", "cell": {"a": 16.686, "b": 3.917, "c": 9.834, "beta": 112.96}, "sites": [["Cs", "2a", 0, 0, 0], ["Cu", "4i", 0.2859, 0, 0.0854], ["Sc", "2c", 0, 0, 0.5], ["Sc", "4i", 0.2866, 0, 0.3658], ["Se", "4i", 0.1429, 0, 0.4317], ["Se", "4i", 0.2931, 0, 0.845], ["Se", "4i", 0.4285, 0, 0.297]]}}, "notes_on_the_results": {"notes": ["Through its 4 Se, Cu shares a face with 1 Sc, edges with 2 Cu, and corners with 2 Cu (Cu–Se–Cu 99°) and 6 Sc. Through its 6 Se, Sc1 shares edges with 6 Sc, and corners with 4 Cu and 2 Sc (Sc–Se–Sc 180°). Through its 6 Se, Sc2 shares a face with 1 Cu, edges with 6 Sc, and corners with 4 Cu and 1 Sc (Sc–Se–Sc 180°). That count leaves out Cs.", "The relaxed crystal is itself among the listed phases, one built by analogy with a form of CsCu₂Sc₃Te₆.", "No moments survive from a start with parallel spins.", "The band gap is indirect, from Γ to the zone-boundary point k = (0.5, 0.5, 0). The least direct gap lies at the zone-boundary point k = (1, 0, 0). Here k is in the reciprocal axes of the conventional cell."]}, "run_times": {"relaxation_and_ground_state": ["The learned potential PET-MAD, first guess at the structure, which DFT may not use (12 atoms): 11 s on 4 vCPUs (Intel Xeon).", "r²SCAN single point, 3 runs (12 atoms): from 18 s (120 k-points) to 27 s (160 k-points) on 4 vCPUs (Intel Xeon), summing to 66 s.", "r²SCAN relaxation (12 atoms, 60 k-points, 5 steps): 6 s on 16 vCPUs (AMD EPYC).", "r²SCAN single point with band energies, 3 runs (12 atoms, 90 k-points): from 19 s (bands at 42 k-points) to 39 s (bands at 141 k-points) on 4 vCPUs, summing to 77 s.", "Together these used 12 vCPU-minutes."]}}